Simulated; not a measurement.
{"film": "amorphous In–Ga oxide (In:Ga = 3:1)", "defect": "one added H", "series": "Added H atoms in amorphous In–Ga oxide (In:Ga = 3:1), from site to site", "method": "Plane-wave PAW DFT in our DFT code, at the one k-point (¼, ¼, ¼) and at the film's own fixed lattice. r²SCAN found the structures, with the middle of a smooth cutoff at 330 eV in the searches and then at 540 eV. HSE06, DD-PBE0 and HISS are single points at those structures, at 510 eV. DD-PBE0 has 1/ε∞ = 0.255 of exact exchange, by the film's calculated ε∞, and HISS is a double range-separated hybrid. An even number of electrons was relaxed without spin, and then tested for a lower magnetic state in r²SCAN, but in the hybrids only at saddles with a narrow gap. \"HSE06, relaxed\" is no single point, but has each structure converged again in HSE06. At each charge DFT relaxed starting structures about the site, and for a full shell that stayed there a learned potential proposed more. The lowest form at the site was taken, which needn't be the lowest in the cell. Where hops were searched, it then settled, step by step, into any lower minimum that it reaches with its electrons kept, either over less than 0.2 eV or, if that minimum is no hop away, by a way no higher than its lowest hop. Values are for the settled form unless they say otherwise. H was searched throughout one sphere, of radius 3.5 Å about an O, so its forms lie at different places. At +1 it's a hydroxyl. At −1 it was searched as H⁻ on metal, and separately as a hydroxyl beside two electrons that metals trap within 4.2 Å of the H, and a level takes the lower of those in each method unless it says otherwise. That second search mostly began by drawing two metals together as the O between them made way. It had no learned potential, hops or settling, so how fast its form arises is unknown, and charge 0 wasn't started from it. A formation energy has the Fermi level at the conduction edge, counts O from ½O₂ and H from ½H₂ at rest, and has Kumagai and Oba's correction for a charge's images. A level (q/q′) is the Fermi level at which those charges tie. Levels are counted from the same method's conduction edge in the perfect cell, with its atoms at rest, so a negative one is in the gap and a positive one in the band. That edge is at Γ, from a 2×2×2 mesh. Electrons that spread over more than a quarter of the atoms are the band's, and give no value. Atoms' shares and charges, lengths and harmonic wavenumbers are r²SCAN's. A free energy adds the ideal gas and three modes for each atom that comes or goes, and no other change in the film's vibrations or edges. To see whether the glass itself had relaxed, each full shell's form was undone, with any missing O put back in the best of up to 25 holes. A form one hop away wasn't, and may include such a gain. It's the end of one of the lowest few hops, and others may end lower. In, Ga and Zn count as bonded to O within 2.65, 2.35 and 2.5 Å, and to H within 2.45, 2.2 and 2.25. A bond to O is broken or made if it passes that by 0.15 Å on both sides. Coordinates are in Å from the O, the vacant site, the H or the middle of two H.", "film's_making": "The film is modelled by 8 cubic, periodic and stoichiometric cells of 180 atoms, with no surface and no hydrogen of their own. A learned potential cooled each from a melt, at 10 K/ps from 1,900 to 700 K, at no pressure. r²SCAN relaxed the cells to zero pressure, though a cube keeps a shear stress of about 1 GPa, and aged them: it put a vacancy (neutral, and +2) or a proton at each O, or a hydride beside each metal atom, relaxed, undid that and relaxed again, and kept any form that was over 0.04 eV lower with no O–O or metal–metal bond. A wider search can still find lower ones. A sputtered or ALD film isn't made so, and its structure may differ.", "known_errors": "At 34 sites r²SCAN's search was repeated with twice the effort and another seed. Of their 60 forms, 49 kept their energy within 0.05 eV. Seven came out lower, by up to 0.4 eV (about 30% of r²SCAN's gap), and four higher, by up to 0.75. Forms in five compositions were relaxed again in cells eight times as large, in r²SCAN at the lower cutoff and with no new search. Some bare vacancies then gave their electrons to the band, and fell by 0.4 to 1.5 eV (30% of r²SCAN's gap or more), so the small cell can hold forms that a film wouldn't. They were all three neutral ones whose filled level lay within 0.3 eV of the conduction edge, three of 13 from there to 0.7, and seven of nine at +1 within 0.6, but none of 13 deeper forms. With electrons kept at the defect, 39 levels moved by 0.05 eV (root mean square; 4% of that gap), and 81 formation energies by 0.06, but 20 others, in which more than five atoms move over 0.5 Å, by 0.18 (15%). At the same structures, 16 r²SCAN levels differed in VASP by 0.04 eV, and 40 formation energies by 0.07 (root mean squares; 3 and 5% of the gap). From each method's conduction edge, 29 levels lay on average 0.57 eV higher in r²SCAN than in the RPA with G₀W₀'s edge, and 0.40 higher in HSE06 (19 and 14% of G₀W₀'s gap). DD-PBE0's and HISS's differed from the RPA's by 2 and 5% of it (root mean squares), though their gaps are 17% wider. Those tests were made before the hydroxyl was searched at −1. With about twice the starts its energy stayed within 0.05 eV at 17 of 24 sites, fell at six, by up to 0.3 eV (about 25% of r²SCAN's gap), and rose at one, by 0.4. A site then also starts from the whole cell's other minima, which lowered about one in eight, by a median of 0.3 eV and up to 1.2. Others may be missed by as much. In cells eight times as large, 20 forms with two electrons trapped beside one H were relaxed again too. Five of the nine whose filled level lay over r²SCAN's conduction edge or within 0.3 eV of it gave them to the band, but none of 11 deeper ones. With their electrons kept, their levels moved by 0.05 eV (root mean square; 3% of r²SCAN's gap). With the hydroxyl, 13 r²SCAN levels differed in VASP by 0.02 eV (2% of the gap), and 11 lay on average 0.57 eV over the RPA's, HSE06's 0.36 over, DD-PBE0's 0.04 under and HISS's 0.06 over (19, 12, 1 and 2% of G₀W₀'s gap). The correction for images puts its whole charge at the H, which by a model of two point charges lowers its level by about 0.02 eV.", "lab_check": "We found no measured thermodynamic level or formation energy of this defect in an amorphous film, so those and their trends with composition are unchecked. r²SCAN and HSE06 make H a shallow donor in crystalline ZnO, In₂O₃ and β-Ga₂O₃, as H or muonium is observed to be, while DD-PBE0 and HISS put its (+1/−1) level 0.3 eV under β-Ga₂O₃'s conduction edge. In dense amorphous InGaZnO₄ each method makes the lowest H⁺ stabler than the lowest H⁻ up to the conduction edge, in all eight cells, and in HSE06 no neutral atom was stable at any of 58 sites, as measured carriers and muons imply. A hydroxyl beside two trapped electrons, which was searched after that check, is stabler than the cell's lowest H⁺ at the edge in one of them in DD-PBE0 and HISS, and in none in r²SCAN or HSE06. With no bar set, H⁻'s filled level there (at the 50 or so sites where it stood out from the valence band) was on average 27% shallower in HSE06 than a measured state that grows with H but may be OH's, and 3 to 6% deeper in HISS and DD-PBE0. Five of hydrogen's harmonic wavenumbers in crystalline ZnO and In₂O₃ were 5.3% from measured ones in r²SCAN (root mean square, with the stretches' anharmonicity taken out), which just misses our bar of 5%. HSE06's gap of amorphous InGaZnO₄ is 21% under measured ones, and DD-PBE0's and HISS's are 8 to 9% over.", "cell": {"atoms": "In54 Ga18 O108", "side_Å": 13.21, "film's_density_g/cm³": 6.51}, "site": "cell 5, site 78, an O that was chosen at random, apart from its cell's others", "cell's_gap_eV": {"r²SCAN": 1.24, "HSE06": 2.21, "DD-PBE0": 2.95, "HISS": 3.14, "HSE06, relaxed": 2.24}, "calculated_static_permittivity_in_the_correction": 15.0, "charges": [{"charge": "+1", "starting_structures": "54, of which 16 went to another place or bonding", "hydrogen_is": "a hydroxyl", "hydrogen": [{"nearest_O_Å": 0.992, "next_O_Å": 1.87, "between_those_O_Å": 2.83, "nearest_O's_metals": "Ga at 2.08 Å (6 O), In at 2.14 Å (5 O), Ga at 2.16 Å (5 O)", "Bader_charge_e": 0.62}], "from_the_chosen_site_Å": 2.53, "film's_change": {"furthest_move": "O by 0.27 Å"}, "atoms_within_3.5_Å_xyz": "H 0.00 0.00 0.00; O 0.90 0.16 0.38; O -1.43 -0.17 -1.20; O -0.03 -2.23 1.21; In 0.51 1.34 2.12; O 1.03 -0.31 -2.32; Ga 2.23 0.72 -1.12; O -2.33 0.06 1.31; Ga 1.79 -1.66 1.14; O -0.77 2.46 0.96; In -0.60 1.37 -2.44; In -0.43 -1.80 -2.24; In -2.68 -1.58 0.06; O 1.24 2.17 -1.90; O 3.14 -0.76 0.03; In -2.75 1.74 -0.10; O -0.05 -0.23 3.40", "H's_wavenumbers_cm⁻¹": [3218, 1078, 1000], "formation_energy_eV": {"r²SCAN": -1.33, "HSE06": -1.21, "DD-PBE0": -0.9, "HISS": -0.9, "HSE06, relaxed": -1.18}, "of_which_the_images'_correction_in_r²SCAN_eV": 0.1, "to_add_for_a_free_energy_eV": {"for its H, against 0.05 bar of H₂": {"100 °C": 0.45}}}, {"charge": "0", "searched_without": "any start from the hydroxyl beside trapped electrons, which with one electron may be a form too, and the lowest", "starting_structures": "2, of which 2 gave electrons to the conduction band", "no_form": "r²SCAN found none here, and the hybrids weren't tried."}, {"charge": "−1", "searched_as": "H⁻ on metal", "starting_structures": "45, of which 6 went to another place or bonding and 14 gave electrons to the conduction band", "hydrogen_is": "H on metal", "hydrogen": [{"nearest_O_Å": 2.338, "its_metals": "In at 1.84 Å (6 O), In at 2.15 Å (6 O), In at 2.30 Å (5 O)", "Bader_charge_e": -0.47}], "from_the_chosen_site_Å": 2.54, "film's_change": {"furthest_move": "O by 1.00 Å", "move_over_0.5_Å": "2 O", "bonds_broken": "2 In–O", "bonds_made": "2 In–O"}, "atoms_within_3.5_Å_xyz": "H 0.00 0.00 0.00; In 0.66 0.83 -1.51; In 1.35 -1.51 0.71; In -1.63 -1.42 -0.79; O -2.30 0.20 0.38; O 2.41 0.14 -0.42; O 0.16 -0.98 2.35; O -0.79 -0.51 -2.51; O 0.16 -2.52 -0.89; In -1.55 0.59 2.28; O -1.05 2.33 -1.77; O 1.14 2.92 -0.04; O 0.29 1.50 2.76", "H's_wavenumbers_cm⁻¹": [1430, 992, 716], "highest_filled_Kohn–Sham_level_with_over_8%_on_H,_where_near_or_over_the_valence_edge_eV": {"r²SCAN": -0.95, "HSE06": -1.74, "DD-PBE0": -2.47, "HISS": -2.55, "HSE06, relaxed": -1.77}, "formation_energy_eV": {"r²SCAN": 1.76, "HSE06": 1.61, "DD-PBE0": 1.28, "HISS": 1.24, "HSE06, relaxed": 1.57}, "of_which_the_images'_correction_in_r²SCAN_eV": 0.1, "a_lower_form_one_hop_away": {"hop": "H moves among the metals", "barrier_in_r²SCAN_eV": 0.49, "formation_energy_eV": {"r²SCAN": 1.53, "HSE06": 1.4, "DD-PBE0": 1.07, "HISS": 1.01, "HSE06, relaxed": 1.38}}, "to_add_for_a_free_energy_eV": {"for its H, against 0.05 bar of H₂": {"100 °C": 0.31}}}, {"charge": "−1", "searched_as": "a hydroxyl beside two trapped electrons", "starting_structures": "93, of which 63 gave electrons to the conduction band, 12 went to another place or bonding and 1 trapped their charge elsewhere in the film", "hydrogen_is": "a hydroxyl", "hydrogen": [{"nearest_O_Å": 0.987, "next_O_Å": 1.79, "between_those_O_Å": 2.6, "nearest_O's_metals": "In at 2.21 Å (5 O), In at 2.22 Å (4 O)", "Bader_charge_e": 0.61}], "trapped_electrons": {"of_the_highest_filled_level": "In with 4 O has 20% (and gains 0.60 e), In with 4 O has 14% (and gains 0.45 e)", "closest_of_those_metals": "In–In at 2.86 Å, against 3.61 in the perfect film"}, "from_the_chosen_site_Å": 3.45, "film's_change": {"furthest_move": "O by 1.33 Å", "move_over_0.5_Å": "4 O and 1 In", "bonds_broken": "4 In–O", "bonds_made": "2 In–O"}, "atoms_within_3.5_Å_xyz": "H 0.00 0.00 0.00; O 0.90 -0.05 0.40; O -1.45 1.03 0.19; In 1.77 1.60 -0.82; In -0.29 1.68 2.02; In 2.07 -1.83 -0.20; O 0.88 -2.00 -1.84; In -0.27 -1.90 2.29; O 0.82 3.06 0.67; O 0.04 -0.10 3.26; In -3.18 0.04 1.02; O -2.25 -1.85 1.63; O 1.00 -3.13 1.08", "H's_wavenumbers_cm⁻¹": [3326, 1070, 829], "trapped_electrons'_Kohn–Sham_level_eV": {"r²SCAN": -0.23, "HSE06": -0.75, "DD-PBE0": -1.44, "HISS": -1.26, "HSE06, relaxed": -0.87}, "formation_energy_eV": {"r²SCAN": 0.43, "HSE06": 0.2, "DD-PBE0": -0.12, "HISS": -0.13, "HSE06, relaxed": 0.16}, "of_which_the_images'_correction_in_r²SCAN_eV": 0.06, "to_add_for_a_free_energy_eV": {"for its H, against 0.05 bar of H₂": {"100 °C": 0.44}}, "relaxed_at_+1,_in_r²SCAN_at_the_lower_cutoff": {"over_the_form_given_at_+1_eV": -0.01, "film's_furthest_atom_from_its_first_place_Å": 0.25}}], "level_(+1/−1)_from_the_conduction_edge_eV": {"r²SCAN": 0.88, "HSE06": 0.7, "DD-PBE0": 0.39, "HISS": 0.39, "HSE06, relaxed": 0.67}, "that_level_with_each_form_at_−1_eV": {"searched as H⁻ on metal": {"r²SCAN": 1.55, "HSE06": 1.41, "DD-PBE0": 1.09, "HISS": 1.07, "HSE06, relaxed": 1.38}, "searched as a hydroxyl beside two trapped electrons": {"r²SCAN": 0.88, "HSE06": 0.7, "DD-PBE0": 0.39, "HISS": 0.39, "HSE06, relaxed": 0.67}}, "that_level_with_the_lower_forms_one_hop_away_eV": {"r²SCAN": 0.88, "HSE06": 0.7, "DD-PBE0": 0.39, "HISS": 0.39, "HSE06, relaxed": 0.67}, "stable_charge_at_the_conduction_edge,_before_any_hop": {"r²SCAN": "+1", "HSE06": "+1", "DD-PBE0": "+1", "HISS": "+1", "HSE06, relaxed": "+1"}, "those_methods_agree_on_it": true, "notes": ["In the second form at −1, in r²SCAN, the highest filled level lies over the conduction edge or within 0.3 eV of it, so in a larger cell the band may take its electrons."], "note_on_the_runs": "A run of rough relaxations has up to four, with the time of all and the steps of the longest.", "run_times": ["rough r²SCAN relaxations of a search, in our DFT code, 31 runs (180 to 181 atoms): 75 to 720 s each on 8 vCPUs (AMD EPYC).", "relaxations with a learned potential, and not DFT, 2 runs (181 atoms): 4 to 6 s each on one shared H100.", "r²SCAN relaxation and single point, in our DFT code, 3 runs (181 atoms): 210 to 234 s each on 8 vCPUs (AMD EPYC).", "single points in HSE06, DD-PBE0, HISS, with the search for lower states, in our DFT code, 3 runs (180 to 181 atoms): 38 to 44 s each on one H200.", "HSE06 relaxation and single point, in our DFT code, 3 runs (180 to 181 atoms): 21 to 26 s each on one H200.", "r²SCAN force constants by finite differences, in our DFT code, 3 runs (181 atoms): 306 to 1,538 s each on 8 vCPUs (AMD EPYC, Intel Xeon).", "the molecule H₂ in each method, in our DFT code (2 atoms): 44 s on one H200.", "rough r²SCAN relaxations of a search, in our DFT code, 26 runs (180 to 181 atoms): 145 to 3,515 s each on 4 vCPUs (AMD EPYC, Intel Xeon).", "single points in HSE06, DD-PBE0, HISS, with the search for lower states, in our DFT code (181 atoms): 44 s on one H100.", "HSE06 relaxation and single point, in our DFT code (181 atoms): 32 s on one H100.", "r²SCAN relaxation and single point, in our DFT code (180 atoms): 12 s on one H200.", "single points in r²SCAN, HSE06, DD-PBE0, HISS, with the search for lower states, in our DFT code (180 atoms): 145 s on one H200.", "single points in HSE06, with the search for lower states, in our DFT code (180 atoms): 40 s on one H200."]}